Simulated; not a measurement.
{"formula": "Ca2Pd3CuAs4", "space_group": "P-4m2", "property": "optical response and colour of a metal", "method": {"name": "r²SCAN", "program": "dft", "known_error": "In our tests on 21 metals, its reflectance near 633 nm missed the measured one by 4 percentage points in the median, but by 19 to 28 in copper, TiN and AuAl₂, and in an earlier test by 38 in VN."}, "notes": ["The spectrum is that of independent particles, without local fields or spin–orbit coupling. The free electrons' damping isn't calculated, but taken as 0.1 eV. The transitions between bands are smeared by 0.1 eV, and their lifetimes, which would smooth peaks and dips, are left out.", "A reflectance is a flat surface's at normal incidence, and the colour is that of its mirror reflection in daylight. They and ε are means over polarisations. The film is free-standing and has that mean ε, and the sunlight is AM1.5G. The sphere is far smaller than the wavelength, and a value for a range is a mean over photon energy. The dip is the lowest clear local minimum from 390 to 750 nm, and its place is only rough.", "The lowest plasmon is taken as the first energy at which ε₁ rises through zero with an ε₂ under 2, or under 5 if that zero is sharp. The strongest peak of energy loss can lie far higher. Over 8 eV ε₁ often grazes zero, so the plasmon can be many eV wide, and another zero could have counted. Its energy hasn't been tested against measurement."], "structure": {"cell": {"a": 4.274, "c": 10.301}, "sites": [["Ca", "2g", 0, 0.5, 0.244], ["Pd", "1a", 0, 0, 0], ["Pd", "2g", 0, 0.5, 0.6296], ["Cu", "1b", 0.5, 0.5, 0], ["As", "1c", 0.5, 0.5, 0.5], ["As", "1d", 0, 0, 0.5], ["As", "2g", 0, 0.5, 0.8674]], "relaxed_in": "r²SCAN", "starting_structure": "a calculated one from the Alexandria database"}, "values": {"unscreened_plasma_energy_of_free_electrons_eV": 4.09, "least_unscreened_plasma_energy_over_polarisations_eV": 3.24, "polarisation_of_plasmon_and_onset": "across c", "lowest_plasmon_eV": 15.02, "interband_onset_eV": null, "reflectance_percent": {"450 nm": 27, "550 nm": 48, "633 nm": 62, "650 nm": 64}, "permittivity_at_633_nm": {"ε1": -6.7, "ε2": 7.6}, "dip_in_reflectance": {"wavelength_nm": 480, "reflectance_percent": 24}, "interband_ε2": {"0.5 eV": 73, "0.75 eV": 53, "1 eV": 36, "1.25 eV": 24, "1.5 eV": 18, "2 eV": 7.1, "3 eV": 8.3, "5 eV": 7.1}, "plasmonic_quality_−ε1/ε2_at_633_nm": 0.89, "colour_CIELAB": {"L*": 74, "a*": 11, "b*": 25, "C*": 27}, "sunlight_absorbed_by_an_opaque_piece_percent": 40, "daylight_through_a_10_nm_film_percent": 56, "width_of_hyperbolic_range_eV": 0.0, "absorption_of_a_small_sphere_in_water_um2_per_um3": {"400 to 700 nm": 28, "700 to 1350 nm": 5.4}, "mean_interband_ε2_from_800_to_2500_nm": 39}, "ground_state": {"method": "r²SCAN", "program": "dft", "energy_above_hull_meV_per_atom": 50, "magnetic_order": "none"}, "notes_on_the_results": {"notes": ["The free electrons' plasma energy is 4.09 eV (4.5 across c and 3.2 along c). The plasmon is given for light polarised across c, where the crystal conducts best. That polarisation's ε₁ first rises through zero at 2.41 eV, but with an ε₂ of 4.6 that is too damped to count as a plasmon. With such a loss a zero counts only if its width is under a fifth of its energy, and this one's width is 0.59 eV. The lowest zero that is sharp, or has little loss, is the plasmon at 15.02 eV.", "Up to 8 eV, the mean ε₂ of the transitions between bands has a local peak of 8.8 at 3.6 eV. For light polarised across c, the ε₂ of the transitions between bands is already over 1 at 0.3 eV, the lowest energy that is looked at, so no onset is given. A clear window, in which it stays under 1 just above the plasmon, is looked for only where the plasmon lies under 5 eV.", "Between 0.5 and 5 eV, a small sphere of it in water absorbs with its most prominent peak at 2.28 eV, where its cross-section for each volume is 48 μm² per μm³ and ε is −3.0 + 5.0i for the polarisation that absorbs most. The sphere's plasmon needs ε₁ near −3.5 and a small ε₂.", "From 6.59 eV to 7.50 eV, ε₁ is negative for one polarisation and positive for another, and that is the widest of several such stretches. But to count as hyperbolic it has to be larger in size than ε₂ in both, and no such range is 0.05 eV wide. Within that stretch it comes nearest at 7.04 eV, where ε is −0.76 + 5.9i across c and 1.3 + 5.1i along c."]}, "run_times": {"this_property": ["r²SCAN single point with independent-particle optics (10 atoms, 294 k-points, 147-point k-mesh for the optics, 158 bands, k·p interpolation between the k-points): 1.9 min on 4 vCPUs (AMD EPYC)."]}}